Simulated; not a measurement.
{"material": "amorphous SiO₂/largely crystalline HfO₂ with an oxide layer of 75% Al and 25% Ti", "family": "dipole layers between amorphous silica and largely crystalline hafnia", "design": {"dopant": "Al", "codopant": "Ti", "share": 25}, "added_cations_1e14_per_cm2": {"Al": 5.44, "Ti": 1.81}, "method": "Learned potentials made this structure. NEP89 quenched the two films, and PET-MAD relaxed them, and then, with every mass set to 25 u, melted the middle of the stack at 5000 K, held it at 3200 K for 4.5 ps, cooled it to 1400 K in 9 ps and then to 100 K, and relaxed it. r²SCAN at 500 eV (PAW, Γ point, dipole correction) then relaxed it for up to 12 steps, towards 0.12 eV/Å. Atoms tagged 0 stayed where the potentials put them, and those tagged 2 moved as one body. The undoped stacks' and crystalline oxides' values were calculated beforehand in the DFT code, with the same PAW files. A threshold shift is the vacuum step of a blank, which is the same stack with a layer of HfO₂, less this stack's.", "check_against_measurements": "This method missed its check: for six elements, differences between mean shifts were 0.32 V off, where 0.25 was allowed and predicting no change gives 0.44. That supports a large change's direction, and not its size. The other quantities are unchecked. Measured with Al alone, in other stacks: +40 mV for each 10¹⁴/cm² (Suarez-Segovia et al., IEEE Electron Device Letters), and +0.12 V for 0.56 nm of its oxide (Zheng et al., IEEE Transactions on Electron Devices, 2022). Measured with Ti alone, in other stacks: about +0.25 V for 1 nm of its oxide (Maeng et al., Applied Physics Letters 96, 082905, 2010).", "limits": "There is no silicon channel, gate metal or fixed charge, and the layer was put at the interface by hand. The potentials have no explicit long-range electrostatics. PET-MAD's energies favour large dipoles more than r²SCAN's do, so it probably exaggerates differences between layers. The slab's free faces can set its gap. The melt's height is fixed by an assumed volume for each oxide, which the added thickness mostly repeats.", "note": "This is one small glass. Its step scatters from glass to glass by 0.6 to 1.2 V, depending on the layer, so only the mean of many is a prediction. A state's shares are as the DFT code divides it among the atoms, and another division would give other shares.", "zero_of_the_shifts": "The blank only adds HfO₂ to HfO₂, which should shift nothing, yet its vacuum step lies 0.26 ± 0.05 V from that of the stack with no layer, for an unknown cause. So the zero of these shifts is unsure by about that much, and those from the blank were mostly more negative than the measured ones.", "threshold_shift_of_all_cells_V": {"mean": 0.167, "standard_error": 0.069, "cells": 128, "mean_from_the_stack_with_no_layer": 0.431}, "r2SCAN": {"vacuum_step_hafnia_less_silica_eV": -2.676, "slab_gap_eV": 3.093, "highest_filled_state_shares": {"O": 0.96, "Si": 0.01, "Hf": 0.0, "Ti": 0.0, "Al": 0.03}, "lowest_empty_state_shares": {"O": 0.21, "Si": 0.01, "Hf": 0.04, "Ti": 0.74, "Al": 0.01}, "threshold_shift_V": 0.753, "largest_force_left_eV_per_angstrom": 0.069, "dopants": {"Al": {"effective_coordination_number": 3.87, "oxygen_bond_angstrom": 1.774, "share_of_its_oxygens_on_Si": 0.26, "share_of_its_oxygens_on_Hf": 0.63}, "Ti": {"effective_coordination_number": 4.09, "oxygen_bond_angstrom": 1.851, "share_of_its_oxygens_on_Si": 0.44, "share_of_its_oxygens_on_Hf": 0.33}}, "Si_O_Si_bridges": 40, "oxygens_on_one_Si": 16, "O_O_bonds": 0}, "structure_from_the_learned_potentials": {"cell_angstrom": [10.5, 10.5, 29.0], "elements": "O O O O O Si O Si O O O O Si O Si O Si O Si O O O O Si O Si Si Si O Si O O O Si O Si Si O Si Si O O Si O O Si O Si O O O O O O O Si Si O O O O Si O O O O O O Si O O Si O O O O Hf O Hf Hf Hf Hf O O O O O O O Hf O O O O O O Hf O Hf Hf O O O O O O Hf O O O O Hf O Hf O O O Hf O Hf O O O O Hf O O O O O Hf Hf Hf O O Hf Hf O O Hf O Hf Hf Hf Ti O O O Ti O Al Al Al Al O O O Al O O O O Al O O", "tags": "111010001010100110011111111010010001111111010010001100111010000001000010112111222221212221211121221211112122112121212222221122122212111112112112111111111111111111111", "positions_angstrom": [[3.463, 2.085, 10.068], [2.402, 7.638, 10.057], [6.385, 7.023, 12.956], [7.817, 4.798, 8.246], [8.846, 6.945, 12.203], [1.522, 1.25, 6.496], [5.402, 3.393, 7.99], [4.64, 0.647, 6.627], [7.539, 9.138, 14.759], [2.52, 8.545, 5.676], [4.104, 4.757, 9.999], [1.077, 5.396, 6.976], [4.154, 0.7, 9.61], [9.558, 6.74, 8.208], [8.636, 4.002, 7.09], [9.465, 1.129, 9.646], [2.134, 7.194, 11.603], [3.071, 0.876, 6.382], [10.462, 2.067, 8.849], [3.358, 6.226, 12.043], [1.994, 8.591, 12.416], [7.449, 6.574, 10.119], [1.766, 1.106, 11.907], [9.822, 5.694, 11.86], [9.272, 1.213, 12.634], [0.762, 4.195, 16.472], [6.367, 10.238, 11.559], [1.106, 8.886, 6.393], [6.231, 0.132, 13.144], [4.436, 5.568, 5.994], [0.708, 10.421, 5.933], [0.826, 2.792, 10.037], [4.964, 9.688, 5.993], [10.241, 6.297, 6.788], [1.336, 2.779, 5.89], [8.275, 9.168, 16.189], [3.74, 4.713, 11.581], [7.506, 0.662, 10.932], [2.096, 2.393, 10.958], [9.104, 0.57, 11.123], [9.511, 4.509, 12.982], [9.538, 5.134, 10.348], [2.011, 4.146, 6.522], [10.056, 9.761, 11.359], [1.316, 8.785, 8.02], [4.153, 4.334, 8.474], [9.021, 2.611, 15.131], [5.995, 3.208, 6.465], [0.04, 7.7, 6.01], [4.352, 5.691, 7.615], [0.82, 6.275, 11.864], [7.209, 8.925, 17.439], [7.597, 3.036, 6.36], [9.241, 5.176, 6.121], [2.884, 10.216, 9.53], [9.007, 4.177, 14.487], [7.335, 7.254, 11.651], [9.753, 3.099, 7.831], [6.927, 8.774, 11.267], [5.626, 4.54, 5.6], [3.855, 8.33, 7.915], [4.02, 8.399, 6.285], [4.667, 7.1, 5.549], [5.421, 1.825, 5.861], [1.115, 1.322, 8.041], [5.002, 0.096, 10.828], [2.792, 3.655, 7.876], [5.012, 0.698, 8.211], [2.661, 8.774, 8.937], [3.067, 4.83, 5.48], [4.961, 4.113, 12.389], [8.626, 5.834, 9.176], [3.988, 0.193, 17.951], [6.1, 0.924, 15.948], [2.282, 2.057, 23.518], [3.956, 2.679, 17.442], [4.122, 9.376, 19.49], [4.919, 3.949, 15.214], [7.532, 8.455, 23.091], [2.28, 5.868, 21.996], [0.531, 8.456, 23.094], [0.532, 3.204, 23.093], [7.532, 6.982, 21.703], [9.394, 0.24, 19.92], [0.531, 9.706, 21.509], [9.086, 0.223, 16.097], [0.532, 1.733, 21.704], [5.783, 7.31, 23.517], [0.532, 4.456, 21.511], [5.814, 7.071, 18.004], [9.279, 9.749, 23.464], [5.932, 8.378, 19.556], [4.917, 5.19, 17.616], [2.158, 0.422, 19.85], [9.28, 2.057, 23.517], [9.375, 5.554, 19.829], [4.032, 8.454, 23.094], [7.53, 1.732, 21.703], [5.646, 1.474, 17.896], [5.781, 5.868, 21.995], [4.174, 1.784, 14.278], [2.432, 5.622, 19.747], [5.749, 5.66, 19.855], [9.353, 7.997, 16.4], [2.281, 7.308, 23.52], [9.158, 8.321, 19.299], [5.78, 0.619, 21.993], [9.281, 7.308, 23.519], [2.195, 3.122, 19.277], [2.329, 8.461, 20.019], [4.029, 4.454, 21.512], [0.518, 9.447, 19.431], [7.531, 9.705, 21.507], [9.548, 6.845, 18.012], [4.029, 9.704, 21.51], [0.803, 10.481, 17.646], [2.279, 9.75, 23.468], [2.281, 0.619, 21.994], [0.532, 6.982, 21.704], [9.281, 0.62, 21.992], [5.781, 2.059, 23.518], [5.781, 4.5, 23.47], [5.736, 0.363, 19.8], [9.073, 3.11, 19.114], [7.531, 3.204, 23.094], [4.032, 1.732, 21.704], [10.147, 4.806, 15.488], [4.031, 6.981, 21.707], [7.529, 4.455, 21.51], [2.278, 4.499, 23.47], [7.376, 4.386, 19.313], [9.282, 5.869, 21.994], [7.609, 9.752, 19.399], [7.609, 4.853, 14.923], [5.733, 3.061, 19.402], [2.318, 1.421, 18.086], [4.087, 4.237, 19.216], [9.281, 4.498, 23.467], [7.142, 3.39, 17.267], [8.77, 2.174, 17.236], [5.782, 9.75, 23.467], [0.352, 4.046, 19.458], [7.973, 1.015, 14.118], [4.031, 3.204, 23.095], [0.957, 10.078, 12.537], [5.992, 6.799, 15.887], [0.865, 7.711, 18.205], [2.201, 4.069, 15.852], [6.198, 4.894, 16.073], [6.947, 2.541, 13.65], [3.386, 2.757, 15.643], [5.074, 0.232, 14.606], [0.705, 0.273, 15.887], [6.067, 7.944, 14.435], [4.752, 9.055, 14.699], [0.316, 2.792, 17.298], [0.52, 5.21, 17.774], [2.361, 7.138, 18.877], [2.132, 1.369, 15.997], [3.873, 7.695, 18.151], [7.605, 0.932, 18.212], [2.454, 3.722, 11.807], [5.324, 3.08, 13.677], [0.583, 10.156, 14.303], [7.605, 5.913, 17.924]]}, "structure_after_r2SCAN": {"cell_angstrom": [10.5, 10.5, 29.0], "elements": "O O O O O Si O Si O O O O Si O Si O Si O Si O O O O Si O Si Si Si O Si O O O Si O Si Si O Si Si O O Si O O Si O Si O O O O O O O Si Si O O O O Si O O O O O O Si O O Si O O O O Hf O Hf Hf Hf Hf O O O O O O O Hf O O O O O O Hf O Hf Hf O O O O O O Hf O O O O Hf O Hf O O O Hf O Hf O O O O Hf O O O O O Hf Hf Hf O O Hf Hf O O Hf O Hf Hf Hf Ti O O O Ti O Al Al Al Al O O O Al O O O O Al O O", "tags": "111010001010100110011111111010010001111111010010001100111010000001000010112111222221212221211121221211112122112121212222221122122212111112112112111111111111111111111", "positions_angstrom": [[3.5, 2.088, 10.036], [2.48, 7.584, 10.004], [6.506, 7.075, 12.936], [7.817, 4.798, 8.246], [8.946, 6.89, 12.17], [1.522, 1.25, 6.496], [5.402, 3.393, 7.99], [4.64, 0.647, 6.627], [7.924, 9.204, 14.581], [2.52, 8.545, 5.676], [4.1, 4.784, 9.981], [1.077, 5.396, 6.976], [4.193, 0.69, 9.619], [9.558, 6.74, 8.208], [8.636, 4.002, 7.09], [9.558, 1.005, 9.566], [2.265, 7.196, 11.554], [3.071, 0.876, 6.382], [10.462, 2.067, 8.849], [3.461, 6.222, 12.057], [2.179, 8.61, 12.335], [7.476, 6.564, 10.126], [1.854, 1.112, 11.857], [9.965, 5.699, 11.749], [9.55, 1.027, 12.544], [1.261, 4.316, 16.21], [6.509, 10.269, 11.498], [1.106, 8.886, 6.393], [6.48, 0.2, 13.077], [4.436, 5.568, 5.994], [0.708, 10.421, 5.933], [0.831, 2.792, 10.051], [4.964, 9.688, 5.993], [10.241, 6.297, 6.788], [1.336, 2.779, 5.89], [8.769, 9.237, 15.952], [3.823, 4.717, 11.563], [7.666, 0.658, 10.878], [2.144, 2.414, 10.925], [9.256, 0.423, 11.032], [9.825, 4.443, 12.8], [9.605, 5.132, 10.275], [2.011, 4.146, 6.522], [10.199, 9.603, 11.222], [1.316, 8.785, 8.02], [4.153, 4.334, 8.474], [9.41, 2.656, 14.969], [5.995, 3.208, 6.465], [0.04, 7.7, 6.01], [4.352, 5.691, 7.615], [0.932, 6.32, 11.784], [7.746, 9.001, 17.245], [7.597, 3.036, 6.36], [9.241, 5.176, 6.121], [2.936, 10.181, 9.6], [9.402, 4.198, 14.321], [7.445, 7.264, 11.627], [9.753, 3.099, 7.831], [7.064, 8.794, 11.238], [5.626, 4.54, 5.6], [3.855, 8.33, 7.915], [4.02, 8.399, 6.285], [4.667, 7.1, 5.549], [5.421, 1.825, 5.861], [1.115, 1.322, 8.041], [5.12, 0.141, 10.819], [2.792, 3.655, 7.876], [5.012, 0.698, 8.211], [2.661, 8.774, 8.937], [3.067, 4.83, 5.48], [5.126, 4.144, 12.252], [8.626, 5.834, 9.176], [4.546, 0.358, 17.696], [6.603, 1.062, 15.722], [2.88, 2.212, 23.262], [4.471, 2.837, 17.226], [4.681, 9.535, 19.237], [5.396, 4.069, 15.012], [8.129, 8.609, 22.835], [2.878, 6.023, 21.74], [1.129, 8.61, 22.837], [1.129, 3.359, 22.837], [8.13, 7.136, 21.447], [9.98, 0.387, 19.661], [1.128, 9.861, 21.252], [9.498, 0.288, 15.922], [1.13, 1.888, 21.447], [6.38, 7.464, 23.261], [1.13, 4.611, 21.254], [6.403, 7.206, 17.855], [9.877, 9.903, 23.208], [6.5, 8.543, 19.379], [5.448, 5.312, 17.436], [2.762, 0.554, 19.605], [9.878, 2.212, 23.261], [9.991, 5.722, 19.583], [4.63, 8.609, 22.838], [8.128, 1.887, 21.447], [6.194, 1.647, 17.69], [6.378, 6.023, 21.739], [4.612, 1.901, 14.127], [3.011, 5.783, 19.486], [6.35, 5.818, 19.624], [9.848, 8.06, 16.119], [2.879, 7.463, 23.263], [9.736, 8.467, 19.029], [6.378, 0.774, 21.736], [9.879, 7.462, 23.262], [2.742, 3.263, 19.066], [2.9, 8.594, 19.771], [4.627, 4.609, 21.256], [1.084, 9.563, 19.19], [8.128, 9.86, 21.251], [10.121, 6.974, 17.746], [4.627, 9.859, 21.254], [1.326, 10.633, 17.437], [2.876, 9.904, 23.211], [2.878, 0.774, 21.738], [1.129, 7.137, 21.448], [9.879, 0.774, 21.736], [6.379, 2.213, 23.262], [6.378, 4.655, 23.213], [6.287, 0.521, 19.559], [9.633, 3.263, 18.896], [8.129, 3.359, 22.837], [4.629, 1.887, 21.448], [10.581, 4.846, 15.269], [4.628, 7.136, 21.451], [8.127, 4.61, 21.254], [2.876, 4.654, 23.214], [7.932, 4.498, 19.072], [9.879, 6.023, 21.738], [8.179, 9.878, 19.155], [8.059, 4.963, 14.753], [6.274, 3.211, 19.203], [2.862, 1.57, 17.864], [4.623, 4.371, 19.007], [9.878, 4.652, 23.21], [7.666, 3.478, 17.076], [9.315, 2.266, 17.043], [6.379, 9.905, 23.21], [0.912, 4.207, 19.203], [8.237, 1.074, 14.035], [4.629, 3.358, 22.838], [1.084, 10.058, 12.414], [6.473, 6.914, 15.763], [1.436, 7.853, 17.947], [2.684, 4.204, 15.561], [6.654, 5.02, 15.882], [7.374, 2.661, 13.399], [3.876, 2.918, 15.433], [5.405, 0.335, 14.536], [1.28, 0.362, 15.684], [6.384, 8.078, 14.373], [5.096, 9.177, 14.764], [0.86, 2.926, 17.075], [1.084, 5.351, 17.499], [2.942, 7.295, 18.605], [2.655, 1.486, 15.785], [4.471, 7.852, 17.938], [8.126, 1.06, 18.009], [2.55, 3.711, 11.813], [5.749, 3.17, 13.471], [0.951, 10.128, 14.216], [8.184, 6.018, 17.705]]}, "run_times": ["melt and quench of 2 cells with the learned potential PET-MAD, 64 runs (165 atoms): 2,324 to 6,083 s each on 4 vCPUs (AMD EPYC, Intel Xeon).", "r²SCAN relaxation, 128 runs (165 atoms): 109 to 715 s each on 16 vCPUs (AMD EPYC, Intel Xeon).", "HSE06 single point, 4 runs (165 atoms): 461 to 932 s each on 16 vCPUs (AMD EPYC, Intel Xeon)."]}